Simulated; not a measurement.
{"formula": "BiSbAs", "space_group": "Cm", "property": "Bader charges", "method": {"name": "r²SCAN+rVV10, with Bader's analysis of the density", "program": "our DFT code", "known_error": "In our tests on over 100 crystals, our DFT code's and VASP's mean charges of an element differed by 0.01 e in the median, and by about 0.3 e at most, in perchlorates, where our DFT code's match a calculation with all the electrons."}, "notes": ["Sites are numbered by element in the order of the structure's list, and are given only where an element's atoms differ by 0.05 e or more.", "A Bader charge is not an oxidation state: in a salt it's usually smaller, and in an alloy it also counts how the atoms share the space.", "Our own script averages the atoms' charges, and gives any maximum of the density on a bond between two like atoms of a non-metal or metalloid to those atoms.", "Electrons between the atoms, as in an electride, count as an atom's unless the density has a maximum there.", "The values leave out spin–orbit coupling."], "structure": {"cell": {"a": 18.7, "b": 4.23, "c": 4.466, "beta": 99.22}, "sites": [["Bi", "2a", 0, 0, 0], ["Bi", "2a", 0.3406, 0, 0.3253], ["Sb", "2a", 0.1611, 0, 0.0759], ["Sb", "2a", 0.6755, 0, 0.6466], ["As", "2a", 0.4931, 0, 0.4132], ["As", "2a", 0.8226, 0, 0.7277]], "relaxed_in": "r²SCAN+rVV10", "starting_structure": "a calculated one from the Alexandria database"}, "values": {"mean_charges_e": {"Bi": 0.53, "Sb": 0.03, "As": -0.55}, "charges_of_unlike_sites_e": {"Bi1": 0.5, "Bi2": 0.56, "Sb1": -0.12, "Sb2": 0.18}, "mean_basin_volumes_Å3": {"Bi": 29.2, "Sb": 29.7, "As": 28.2}}, "ground_state": {"method": "r²SCAN+rVV10", "program": "our DFT code", "energy_above_hull_meV_per_atom": 15, "magnetic_order": "none"}, "run_times": {"this_property": ["Our DFT code, r²SCAN+rVV10 single point with Bader charges (6 atoms, 243 k-points): 33 s on 4 vCPUs (AMD EPYC)."]}}